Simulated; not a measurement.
{"formula": "LaHf2N3", "space_group": "P-3m1", "property": "orbital make-up of the electronic states", "method": {"name": "r²SCAN, with Löwdin's projections of the states", "program": "our DFT code", "known_error": "In our tests on 61 crystals, our DFT code and VASP agreed within 0.05 eV on a centre and 1 point on a share nine times in ten, but another choice of orbitals often changes a share by 10 to 60% of itself, and typically moves a centre by 0.1 eV, or by 0.3 for an early metal's d and 0.7 for a metal's p."}, "notes": ["Our DFT code projects the states on free atoms' orbitals, made orthogonal by Löwdin's method, and our own script averages over energy, so counts and shares are approximate.", "A shell's centre is the mean energy of the middle 80% of its filled states, over all its element's atoms, and its marks are the means around their 10% and 90% points. Its count includes its share of the bonds, so a formally empty shell has one too.", "What a shell has below the lowest energy that is counted, as in the 2s bands of N, O and F, is left out, so its count can be short.", "Energies are from the Fermi level, and states are counted down to −12 eV. A shell may have gaps between its marks, so its centre is a mean and needn't be a level. Weight in a distant band can pull a mark far out, and the centre too.", "Densities of states are of both spins, and are converged to about 5%, except beside narrow peaks and in dips. Those at the Fermi level are averaged over about 0.1 eV, so beside a steep edge they take in its tail.", "The rest of the states lies in shells that aren't named, such as most elements' outer s, or in no orbital, as between the atoms. Most metals' empty p shells aren't projected on, so their neighbours' counts and shares take in part of that weight.", "The d shell of La is wide enough to take in part of the neighbours' states, so its weight in the filled states and at the Fermi level can be too high.", "The f shell of La is empty in the free atom, so its count is mixed in from other states, and its weight in the filled states and at the Fermi level depends much on the projection.", "These states are calculated without spin–orbit coupling, which would split Hf 5d."], "values": {"filled_shells": {"La 5d": {"electrons_per_atom": 1.9, "centre_eV": -2.64, "lower_mark_eV": -5.5, "upper_mark_eV": -0.3}, "La 4f": {"electrons_per_atom": 0.2, "centre_eV": -2.33, "lower_mark_eV": -4.9, "upper_mark_eV": -0.2}, "Hf 5d": {"electrons_per_atom": 2.1, "centre_eV": -4.8, "lower_mark_eV": -6.7, "upper_mark_eV": -1.5}, "N 2p": {"electrons_per_atom": 4.1, "centre_eV": -4.67, "lower_mark_eV": -6.5, "upper_mark_eV": -3.2}}, "states_at_the_fermi_level_per_eV_per_atom": 0.23, "mean_states_per_eV_per_atom_in_ranges_from_the_fermi_level": {"−1.5 to 0 eV": 0.18, "−0.3 to 0 eV": 0.28, "0 to 0.3 eV": 0.21, "0 to 1.5 eV": 0.34}, "shares_at_the_fermi_level_percent": {"Hf 5d": 38, "La 5d": 34, "N 2p": 14, "La 4f": 8, "the rest": 6}, "states_at_the_fermi_level_per_eV_per_atom_of_its_element": {"La 5d": 0.46, "La 4f": 0.12, "Hf 5d": 0.26, "N 2p": 0.063}}, "structure": {"cell": {"a": 3.283, "c": 8.619}, "sites": [["La", "1a", 0, 0, 0], ["Hf", "2d", "1/3", "2/3", 0.342], ["N", "1b", 0, 0, 0.5], ["N", "2d", "1/3", "2/3", 0.7825]], "relaxed_in": "r²SCAN", "starting_structure": "a calculated one from the Open Quantum Materials Database"}, "ground_state": {"method": "r²SCAN", "program": "our DFT code", "energy_above_hull_meV_per_atom": 0, "magnetic_order": "none"}, "notes_on_the_results": {"notes": ["Within 1.5 eV of the Fermi level the density of states, per eV and atom and averaged over about 0.1 eV, is highest (0.43) at +1.15 eV. Within 1.5 eV of the Fermi level it is lowest (0.12) at the lower end of that range."]}, "run_times": {"this_property": ["Our DFT code, r²SCAN single point with density of states (6 atoms, 576 k-points, 4,232-point k-mesh for the density of states): 12 s on 16 vCPUs (AMD EPYC)."]}}